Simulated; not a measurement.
{"formula": "Sr2Ag3AuGa4", "space_group": "P-4m2", "property": "Bader charges", "method": {"name": "r²SCAN, with Bader's analysis of the density", "program": "our DFT code", "known_error": "In our tests on over 100 crystals, our DFT code's and VASP's mean charges of an element differed by 0.01 e in the median, and by about 0.3 e at most, in perchlorates, where our DFT code's match a calculation with all the electrons."}, "notes": ["Sites are numbered by element in the order of the structure's list, and are given only where an element's atoms differ by 0.05 e or more.", "A Bader charge is not an oxidation state: in a salt it's usually smaller, and in an alloy it also counts how the atoms share the space.", "Our own script averages the atoms' charges, and gives any maximum of the density on a bond between two like atoms of a non-metal or metalloid to those atoms.", "Electrons between the atoms, as in an electride, count as an atom's unless the density has a maximum there.", "The values leave out spin–orbit coupling."], "values": {"mean_charges_e": {"Sr": 1.42, "Ag": -0.64, "Au": -0.99, "Ga": 0.02}, "charges_of_unlike_sites_e": {"Ag1": -0.43, "Ag2": -0.75, "Ga1": -0.04, "Ga2": -0.04, "Ga3": 0.08}, "mean_basin_volumes_Å3": {"Sr": 19.5, "Ag": 24.1, "Au": 26.6, "Ga": 19.8}}, "structure": {"cell": {"a": 4.478, "c": 10.829}, "sites": [["Sr", "2g", 0, 0.5, 0.2498], ["Ag", "1a", 0, 0, 0], ["Ag", "2g", 0, 0.5, 0.6332], ["Au", "1b", 0.5, 0.5, 0], ["Ga", "1c", 0.5, 0.5, 0.5], ["Ga", "1d", 0, 0, 0.5], ["Ga", "2g", 0, 0.5, 0.8749]], "relaxed_in": "r²SCAN", "starting_structure": "a calculated one from the Alexandria database"}, "ground_state": {"method": "r²SCAN", "program": "our DFT code", "energy_above_hull_meV_per_atom": 54, "magnetic_order": "none"}, "run_times": {"this_property": ["Our DFT code, r²SCAN single point with Bader charges (10 atoms, 384 k-points): 38 s on 4 vCPUs (AMD EPYC)."]}}